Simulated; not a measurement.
{"formula": "Cs2Cu2AuBr6", "space_group": "C2/m", "property": "plasma frequency and Fermi velocity", "method": {"name": "r²SCAN+rVV10", "program": "The DFT code and BoltzTraP2 26.3.1", "known_error": "In our tests on 28 metals, its plasma frequencies missed the measured ones by 13% in the median and were mostly too high, most of all in the magnets Fe and FeSn, at 1.7 and 2.6 times the measured."}, "notes": ["BoltzTraP2 interpolated the bands from 506 irreducible k-points. The sums over the Fermi surface are at 300 K, without spin–orbit coupling. The plasma frequency is Drude's, unscreened. All electrons are taken to have one mean free path λ, which isn't calculated. Correlations that make electrons heavier are left out.", "The remaining notes are on the crystal's structure and ground state.", "r²SCAN binds monovalent Cu in halides too weakly against divalent Cu and the metal, by 0.3 to 0.5 eV for each Cu atom in our tests against measurement. So it makes the real CuCl, CuBr and CuI unstable, and halides with less Cu too stable."], "caution": "Some of these results are doubtful; see the notes after them.", "structure": {"cell": {"a": 14.069, "b": 7.344, "c": 7.311, "beta": 114.79}, "sites": [["Cs", "4i", 0.2247, 0, 0.7134], ["Cu", "4i", 0.4369, 0, 0.3086], ["Au", "2a", 0, 0, 0], ["Br", "4i", 0.2593, 0, 0.2303], ["Br", "8j", 0.0339, 0.2487, 0.2757]], "relaxed_in": "r²SCAN+rVV10", "starting_structure": "a calculated one from the Alexandria database"}, "values": {"plasma_frequency_eV": 1.61, "rms_fermi_velocity_1e5_m_per_s": 3.92, "resistivity_times_mean_free_path_1e-16_ohm_m2": 78.3, "lowest_plasma_frequency_eV": 0.08, "highest_plasma_frequency_eV": 2.41, "resistivity_times_mean_free_path_along_best_axis_1e-16_ohm_m2": 35.3, "resistivity_times_mean_free_path_along_worst_axis_1e-16_ohm_m2": null}, "ground_state": {"method": "r²SCAN+rVV10", "program": "dft", "energy_above_hull_meV_per_atom": 85, "magnetic_order": "none"}, "notes_on_the_results": {"notes": ["The plasma frequency is 2.41 eV along b, 1.40 along c and 0.08 normal to the bc plane, with a root mean square of 1.61. On their own k-mesh, these sums have 0.20 states per eV and atom at the Fermi level.", "The resistivity times λ is 35.3 × 10⁻¹⁶ Ω m² along b, 101 along c and 20000 normal to the bc plane, with a harmonic mean of 78.3. A product of over 999 isn't given as a value, since it is only rough, and the k-mesh's noise can make it far too low.", "A plasma frequency under 0.2 eV may be mostly the k-mesh's noise.", "The remaining notes are on the crystal's structure and ground state.", "The ground state's Fermi level lies about 0.6 eV below a gap of about 0.3 eV, with 1 hole between them for every 11 atoms."]}, "run_times": {"this_property": ["r²SCAN+rVV10 single point with band energies, 5 runs (11 atoms, 135 k-points): from 11 s (bands at 175 k-points) to 40 s (bands at 320 k-points) on 16 vCPUs, summing to 2.1 min.", "BoltzTraP2, band interpolation and Boltzmann transport, 3 runs (11 atoms, 2 bands): from 3 s (65 irreducible k-points) to 4 s (506 irreducible k-points) on 4 vCPUs (AMD EPYC), summing to 10 s.", "Together these used 35 vCPU-minutes."]}}